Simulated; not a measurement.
{"material": "amorphous SiO₂/largely crystalline HfO₂ with an oxide layer of 75% B and 25% Pm", "family": "dipole layers between amorphous silica and largely crystalline hafnia", "design": {"dopant": "B", "codopant": "Pm", "share": 25}, "added_cations_1e14_per_cm2": {"B": 5.44, "Pm": 1.81}, "method": "Learned potentials made this structure. NEP89 quenched the two films, and PET-MAD relaxed them, and then, with every mass set to 25 u, melted the middle of the stack at 5000 K, held it at 3200 K for 4.5 ps, cooled it to 1400 K in 9 ps and then to 100 K, and relaxed it. r²SCAN in our DFT code at 500 eV (PAW, Γ point, dipole correction) then relaxed it for up to 12 steps, towards 0.12 eV/Å. Atoms tagged 0 stayed where the potentials put them, and those tagged 2 moved as one body. The undoped stacks' and crystalline oxides' values were calculated beforehand in our DFT code, with the same PAW files. A threshold shift is the vacuum step of a blank, which is the same stack with a layer of HfO₂, less this stack's. The learned potential is poor for open 4f shells, so it melted La in place of Pm, and only the DFT relaxation tells the two apart. There Pm is trivalent, with its 4f electrons held in the core, so their levels are left out of the gap.", "check_against_measurements": "This method missed its check: for six elements, differences between mean shifts were 0.32 V off, where 0.25 was allowed and predicting no change gives 0.44. That supports a large change's direction, and not its size. The other quantities are unchecked. No measured shift was compared for B. No measured shift was compared for Pm.", "limits": "There is no silicon channel, gate metal or fixed charge, and the layer was put at the interface by hand. The potentials have no explicit long-range electrostatics. PET-MAD's energies favour large dipoles more than r²SCAN's do, so it probably exaggerates differences between layers. The slab's free faces can set its gap. The melt's height is fixed by an assumed volume for each oxide, which the added thickness mostly repeats.", "note": "This is one small glass. Its step scatters from glass to glass by 0.6 to 1.2 V, depending on the layer, so only the mean of many is a prediction. A state's shares are as our DFT code divides it among the atoms, and another division would give other shares.", "caution": "Some of these results are doubtful; see the notes after them.", "zero_of_the_shifts": "The blank only adds HfO₂ to HfO₂, which should shift nothing, yet its vacuum step lies 0.26 ± 0.05 V from that of the stack with no layer, for an unknown cause. So the zero of these shifts is unsure by about that much, and those from the blank were mostly more negative than the measured ones.", "threshold_shift_of_all_cells_V": {"mean": -0.311, "standard_error": 0.077, "cells": 128, "mean_from_the_stack_with_no_layer": -0.047}, "r2SCAN": {"vacuum_step_hafnia_less_silica_eV": -0.53, "slab_gap_eV": 4.379, "highest_filled_state_shares": {"O": 0.96, "Si": 0.0, "Hf": 0.04, "B": 0.0, "Pm": 0.0}, "lowest_empty_state_shares": {"O": 0.44, "Si": 0.02, "Hf": 0.49, "B": 0.0, "Pm": 0.05}, "threshold_shift_V": -1.469, "largest_force_left_eV_per_angstrom": 0.073, "dopants": {"B": {"effective_coordination_number": 3.08, "oxygen_bond_angstrom": 1.387, "share_of_its_oxygens_on_Si": 0.29, "share_of_its_oxygens_on_Hf": 0.53}, "Pm": {"effective_coordination_number": 5.75, "oxygen_bond_angstrom": 2.404, "share_of_its_oxygens_on_Si": 0.55, "share_of_its_oxygens_on_Hf": 0.55}}, "Si_O_Si_bridges": 44, "oxygens_on_one_Si": 9, "O_O_bonds": 0}, "HSE06_on_that_structure": {"vacuum_step_hafnia_less_silica_eV": -0.618, "slab_gap_eV": 5.425}, "structure_from_the_learned_potentials": {"cell_angstrom": [10.5, 10.5, 29.0], "elements": "O O O O Si O O Si O O O Si O O Si O O Si O O O O O O O O O O Si O Si O Si O O Si O Si O O O O Si O Si O O Si O O Si Si Si O O Si O O O O O Si Si O Si Si O Si Si Si O O O O O O O O O O O Hf Hf O Hf Hf O O O O O O O O O O O O O Hf O Hf O Hf O O O Hf O O O O Hf O O O O O Hf O Hf O Hf Hf Hf Hf Hf Hf Hf Hf O O O Hf Hf O O Hf O O O Hf O Hf O B Pm Pm O B O O O O O O O B O O O B B B", "tags": "10111101010011110011001101001001100010001001010101010111000000010100100111211111222121211122212122222212121112221111221211211111212212222222111211111111111111111111", "positions_angstrom": [[1.278, 1.883, 10.046], [8.316, 8.392, 5.522], [4.934, 3.758, 11.72], [0.969, 0.202, 12.064], [1.39, 1.73, 11.67], [8.73, 4.252, 12.687], [6.318, 6.711, 5.344], [4.421, 2.249, 11.635], [1.421, 1.264, 5.598], [6.619, 0.438, 10.235], [6.534, 1.057, 6.023], [5.37, 5.598, 6.036], [4.346, 9.627, 10.367], [4.214, 5.242, 9.826], [8.943, 7.646, 10.921], [0.244, 2.775, 12.219], [9.181, 1.003, 5.664], [1.27, 0.757, 8.895], [7.934, 7.56, 12.188], [8.237, 1.843, 11.743], [0.269, 9.429, 5.798], [5.67, 9.144, 5.83], [9.713, 7.902, 14.971], [3.303, 7.531, 9.08], [2.613, 5.385, 7.639], [9.457, 3.157, 15.496], [7.86, 4.992, 8.2], [8.038, 2.604, 7.38], [4.45, 5.344, 11.48], [3.978, 0.631, 5.799], [2.709, 4.539, 6.254], [9.193, 6.263, 10.109], [3.601, 8.225, 10.514], [3.137, 3.019, 6.552], [5.168, 0.045, 8.096], [8.206, 8.943, 8.423], [1.116, 9.82, 9.627], [0.126, 0.5, 6.181], [1.202, 4.577, 5.662], [2.591, 0.856, 7.968], [2.888, 2.068, 12.196], [9.595, 8.329, 7.844], [6.825, 8.054, 6.105], [4.54, 7.213, 11.37], [2.78, 1.459, 6.467], [4.374, 1.709, 10.096], [8.992, 4.563, 5.86], [0.236, 2.196, 15.935], [10.44, 6.802, 5.87], [5.638, 1.436, 12.417], [10.389, 5.257, 6.343], [1.011, 9.334, 11.175], [3.793, 6.082, 8.479], [10.314, 8.308, 11.456], [9.344, 3.685, 10.084], [7.01, 0.772, 11.773], [3.939, 5.173, 5.367], [8.042, 10.459, 7.857], [7.034, 8.044, 7.734], [0.086, 0.824, 7.794], [4.993, 6.322, 7.436], [9.786, 8.22, 6.229], [7.77, 4.099, 6.85], [8.224, 8.77, 9.993], [9.235, 4.966, 9.069], [5.115, 0.339, 9.648], [6.305, 4.276, 6.192], [5.329, 0.082, 6.473], [9.209, 3.147, 11.626], [7.97, 1.132, 6.745], [10.423, 5.112, 7.977], [2.325, 8.459, 11.463], [8.519, 5.812, 15.096], [5.562, 1.922, 18.374], [5.741, 7.06, 23.602], [1.458, 3.098, 15.346], [4.491, 3.596, 20.039], [7.313, 4.714, 18.702], [1.854, 0.598, 19.269], [8.431, 7.484, 16.847], [8.503, 1.808, 21.84], [1.783, 8.805, 23.228], [4.37, 0.056, 22.129], [4.647, 3.624, 15.043], [9.617, 3.558, 22.129], [8.59, 3.466, 17.542], [5.782, 5.303, 21.646], [4.021, 7.059, 13.81], [4.572, 0.262, 20.018], [6.515, 7.12, 19.177], [8.183, 7.054, 23.654], [2.931, 0.056, 23.653], [3.254, 5.306, 21.841], [7.715, 10.086, 16.355], [0.49, 7.058, 23.6], [7.024, 3.279, 16.294], [5.741, 3.556, 23.604], [0.533, 8.804, 21.643], [2.931, 3.556, 23.656], [1.783, 5.306, 23.228], [8.182, 0.055, 23.652], [7.035, 8.805, 23.23], [0.043, 2.366, 17.549], [1.784, 1.804, 23.228], [3.355, 2.48, 17.244], [0.532, 5.306, 21.642], [9.983, 0.01, 20.063], [1.021, 9.208, 19.51], [4.19, 6.92, 19.905], [3.254, 1.807, 21.84], [8.505, 8.805, 21.839], [8.503, 5.307, 21.838], [0.166, 1.855, 19.524], [7.084, 9.957, 19.564], [9.71, 6.934, 19.966], [8.367, 1.956, 18.832], [8.182, 3.557, 23.656], [5.781, 1.798, 21.646], [8.36, 6.538, 18.627], [0.531, 1.797, 21.644], [5.416, 5.24, 19.212], [9.853, 3.668, 20.042], [7.034, 1.804, 23.23], [5.421, 8.907, 19.246], [5.279, 2.289, 16.404], [0.771, 5.097, 19.353], [3.437, 1.984, 19.199], [2.996, 4.361, 16.324], [4.368, 3.557, 22.132], [6.746, 1.296, 19.797], [2.931, 7.056, 23.654], [5.782, 8.804, 21.646], [1.816, 3.226, 19.584], [9.62, 0.057, 22.127], [7.034, 5.306, 23.23], [3.254, 8.806, 21.839], [0.491, 3.558, 23.598], [4.369, 7.058, 22.13], [5.741, 0.057, 23.602], [0.49, 0.056, 23.6], [7.496, 9.922, 12.521], [9.564, 9.487, 16.233], [3.124, 8.731, 18.931], [9.62, 7.057, 22.127], [3.052, 5.383, 12.407], [3.001, 7.48, 19.438], [0.074, 4.803, 14.229], [6.758, 4.409, 14.157], [2.363, 5.593, 14.691], [5.084, 7.193, 12.865], [5.903, 8.296, 13.139], [9.714, 5.154, 17.883], [1.816, 5.126, 17.647], [5.641, 0.507, 15.722], [5.666, 5.848, 12.608], [0.049, 0.632, 15.579], [4.607, 4.992, 17.48], [8.858, 7.026, 15.609], [0.107, 9.036, 17.814], [5.662, 9.284, 17.344], [1.749, 7.024, 19.66], [7.105, 8.591, 12.61], [6.341, 10.085, 16.465], [3.144, 6.029, 13.645]]}, "structure_after_r2SCAN": {"cell_angstrom": [10.5, 10.5, 29.0], "elements": "O O O O Si O O Si O O O Si O O Si O O Si O O O O O O O O O O Si O Si O Si O O Si O Si O O O O Si O Si O O Si O O Si Si Si O O Si O O O O O Si Si O Si Si O Si Si Si O O O O O O O O O O O Hf Hf O Hf Hf O O O O O O O O O O O O O Hf O Hf O Hf O O O Hf O O O O Hf O O O O O Hf O Hf O Hf Hf Hf Hf Hf Hf Hf Hf O O O Hf Hf O O Hf O O O Hf O Hf O B Pm Pm O B O O O O O O O B O O O B B B", "tags": "10111101010011110011001101001001100010001001010101010111000000010100100111211111222121211122212122222212121112221111221211211111212212222222111211111111111111111111", "positions_angstrom": [[1.325, 1.884, 10.035], [8.316, 8.392, 5.522], [5.032, 3.75, 11.644], [1.028, 0.199, 12.055], [1.428, 1.731, 11.661], [8.649, 4.166, 12.516], [6.318, 6.711, 5.344], [4.463, 2.254, 11.624], [1.421, 1.264, 5.598], [6.578, 0.308, 10.259], [6.534, 1.057, 6.023], [5.37, 5.598, 6.036], [4.239, 9.63, 10.345], [4.302, 5.207, 9.753], [8.916, 7.638, 10.926], [0.241, 2.76, 12.149], [9.181, 1.003, 5.664], [1.27, 0.757, 8.895], [7.845, 7.511, 12.134], [8.311, 1.699, 11.63], [0.269, 9.429, 5.798], [5.67, 9.144, 5.83], [9.506, 7.397, 14.563], [3.271, 7.504, 9.077], [2.613, 5.385, 7.639], [9.177, 2.839, 15.033], [7.86, 4.992, 8.2], [8.038, 2.604, 7.38], [4.49, 5.335, 11.397], [3.978, 0.631, 5.799], [2.709, 4.539, 6.254], [9.207, 6.249, 10.124], [3.569, 8.19, 10.514], [3.137, 3.019, 6.552], [5.168, 0.045, 8.096], [8.206, 8.943, 8.423], [1.094, 9.821, 9.628], [0.126, 0.5, 6.181], [1.202, 4.577, 5.662], [2.591, 0.856, 7.968], [2.932, 2.076, 12.174], [9.595, 8.329, 7.844], [6.825, 8.054, 6.105], [4.564, 7.197, 11.321], [2.78, 1.459, 6.467], [4.418, 1.697, 10.096], [8.992, 4.563, 5.86], [-0.028, 1.879, 15.423], [10.44, 6.802, 5.87], [5.73, 1.491, 12.414], [10.389, 5.257, 6.343], [0.999, 9.325, 11.177], [3.793, 6.082, 8.479], [10.257, 8.351, 11.479], [9.353, 3.626, 9.993], [7.037, 0.691, 11.758], [3.939, 5.173, 5.367], [8.042, 10.459, 7.857], [7.034, 8.044, 7.734], [0.086, 0.824, 7.794], [4.993, 6.322, 7.436], [9.786, 8.22, 6.229], [7.77, 4.099, 6.85], [8.222, 8.758, 9.984], [9.235, 4.966, 9.069], [5.086, 0.296, 9.652], [6.305, 4.276, 6.192], [5.329, 0.082, 6.473], [9.218, 3.057, 11.52], [7.97, 1.132, 6.745], [10.423, 5.112, 7.977], [2.277, 8.391, 11.446], [8.116, 5.459, 14.856], [5.287, 1.535, 17.836], [5.487, 6.712, 23.077], [1.178, 2.85, 14.905], [4.267, 3.232, 19.517], [7.052, 4.376, 18.203], [1.617, 0.252, 18.748], [8.155, 7.271, 16.438], [8.249, 1.46, 21.315], [1.529, 8.457, 22.704], [4.116, -0.292, 21.604], [4.424, 3.338, 14.586], [9.363, 3.21, 21.604], [8.322, 3.119, 17.081], [5.528, 4.955, 21.121], [3.864, 6.933, 13.72], [4.323, -0.092, 19.496], [6.277, 6.774, 18.721], [7.929, 6.706, 23.13], [2.677, -0.292, 23.128], [3.0, 4.958, 21.316], [7.529, 9.772, 15.802], [0.236, 6.71, 23.076], [6.754, 2.896, 15.831], [5.487, 3.208, 23.079], [0.279, 8.456, 21.118], [2.677, 3.208, 23.131], [1.529, 4.958, 22.703], [7.928, -0.293, 23.128], [6.781, 8.457, 22.705], [-0.229, 1.984, 17.04], [1.529, 1.456, 22.704], [3.111, 2.17, 16.73], [0.277, 4.958, 21.117], [9.743, -0.344, 19.535], [0.782, 8.868, 18.986], [3.928, 6.584, 19.398], [3.0, 1.459, 21.315], [8.251, 8.457, 21.314], [8.249, 4.959, 21.314], [-0.069, 1.504, 19.008], [6.831, 9.621, 19.059], [9.468, 6.582, 19.44], [8.092, 1.606, 18.341], [7.928, 3.209, 23.131], [5.527, 1.45, 21.122], [8.099, 6.192, 18.134], [0.277, 1.449, 21.12], [5.172, 4.913, 18.75], [9.587, 3.332, 19.485], [6.78, 1.456, 22.706], [5.188, 8.558, 18.713], [5.019, 1.899, 15.884], [0.508, 4.768, 18.835], [3.186, 1.636, 18.682], [2.791, 4.061, 15.86], [4.114, 3.209, 21.608], [6.474, 0.951, 19.28], [2.677, 6.708, 23.129], [5.528, 8.456, 21.121], [1.57, 2.885, 19.071], [9.366, -0.291, 21.602], [6.78, 4.958, 22.706], [3.0, 8.458, 21.314], [0.237, 3.21, 23.073], [4.115, 6.71, 21.605], [5.487, -0.291, 23.077], [0.236, -0.292, 23.076], [7.437, 9.846, 12.551], [9.367, 9.144, 15.686], [2.89, 8.388, 18.376], [9.366, 6.709, 21.602], [3.028, 5.314, 12.169], [2.754, 7.151, 18.905], [-0.213, 4.674, 14.169], [6.595, 4.042, 13.802], [2.092, 5.42, 14.341], [5.017, 7.113, 12.897], [5.84, 8.212, 13.196], [9.456, 4.836, 17.327], [1.528, 4.792, 17.135], [5.415, 0.127, 15.207], [5.625, 5.802, 12.617], [-0.19, 0.322, 15.019], [4.324, 4.747, 17.034], [8.535, 6.685, 15.254], [-0.093, 8.753, 17.263], [5.503, 8.891, 16.815], [1.502, 6.693, 19.132], [7.024, 8.515, 12.619], [6.151, 9.716, 15.935], [2.986, 5.918, 13.424]]}, "notes_on_the_results": {"known_limit": "Where our DFT code holds a lanthanide's 4f shell in the core, it uses pslibrary's PAW files with an added f projector. That projector was set by agreement with VASP, so a repeat in VASP isn't wholly independent. "}, "run_times": ["melt and quench of 2 cells with the learned potential PET-MAD, 64 runs (164 atoms): 3,337 to 7,454 s each on 4 vCPUs (AMD EPYC).", "r²SCAN relaxation in our DFT code, 128 runs (164 atoms): 127 to 736 s each on 16 vCPUs (AMD EPYC, Intel Xeon).", "HSE06 single point in our DFT code, 4 runs (164 atoms): 388 to 731 s each on 16 vCPUs (AMD EPYC, Intel Xeon)."]}